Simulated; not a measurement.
{"formula": "Ba2Pd4GaGe3", "space_group": "P-4m2", "property": "Bader charges", "method": {"name": "r²SCAN, with Bader's analysis of the density", "program": "our DFT code", "known_error": "In our tests on over 100 crystals, our DFT code's and VASP's mean charges of an element differed by 0.01 e in the median, and by about 0.3 e at most, in perchlorates, where our DFT code's match a calculation with all the electrons."}, "notes": ["Sites are numbered by element in the order of the structure's list, and are given only where an element's atoms differ by 0.05 e or more.", "A Bader charge is not an oxidation state: in a salt it's usually smaller, and in an alloy it also counts how the atoms share the space.", "Our own script averages the atoms' charges, and gives any maximum of the density on a bond between two like atoms of a non-metal or metalloid to those atoms.", "Electrons between the atoms, as in an electride, count as an atom's unless the density has a maximum there."], "structure": {"cell": {"a": 4.502, "c": 10.408}, "sites": [["Ba", "2g", 0, 0.5, 0.2521], ["Pd", "1a", 0, 0, 0], ["Pd", "1b", 0.5, 0.5, 0], ["Pd", "2g", 0, 0.5, 0.6248], ["Ga", "1c", 0.5, 0.5, 0.5], ["Ge", "1d", 0, 0, 0.5], ["Ge", "2g", 0, 0.5, 0.8837]], "relaxed_in": "r²SCAN", "starting_structure": "a calculated one from the Alexandria database"}, "values": {"mean_charges_e": {"Ba": 1.27, "Pd": -0.66, "Ga": 0.27, "Ge": -0.05}, "charges_of_unlike_sites_e": {"Pd1": -0.54, "Pd2": -0.54, "Pd3": -0.79, "Ge1": -0.09, "Ge2": -0.03}, "mean_basin_volumes_Å3": {"Ba": 24.5, "Pd": 21.7, "Ga": 17.0, "Ge": 19.4}}, "ground_state": {"method": "r²SCAN", "program": "our DFT code", "energy_above_hull_meV_per_atom": 53, "magnetic_order": "none"}, "run_times": {"this_property": ["Our DFT code, r²SCAN single point with Bader charges (10 atoms, 432 k-points): 51 s on 4 vCPUs (AMD EPYC)."]}}